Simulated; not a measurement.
{"material": "amorphous Ta₆₃Ti₃₇ oxide", "family": "optical oxide films and glasses", "design": {"base": "Ta", "second": "Ti", "second_percent": 37, "third": null, "third_percent": 0, "fourth": null, "fourth_percent": 0}, "nominal_atomic_percent": {"O": 69.83, "Ta": 19.0, "Ti": 11.16}, "method": "One cell of this glass, which learned potentials quenched from the melt and DFT then relaxed. One cell's values scatter about the glass's. Springs kept the hot anions from pairing. So fast a quench leaves more disorder than a real glass has, and the composition may really crystallise or unmix. VASP then calculated the cells in r²SCAN+rVV10 at one k-point, without spin. A cell counts as relaxed if no force is over 0.15 eV/Å. A learned potential proposes how the ions follow a strain or a field, and directions in which it slides are pinned. That can leave one cell's modulus a fifth too high. The moduli are Voigt's averages, an upper bound. Neighbours are counted within 1.32 times the cation's usual distance to its three nearest anions, and their means are over the cations. The mean bond length averages each kind of bond's median. The formation energy is from the elements' crystals and molecules, whose runs had their own cutoff and k-meshes, with no correction. The electrons' responses are plain r²SCAN's. The spectrum is of independent electrons on a finer mesh, with the empty bands raised by HSE06's shift. Tauc's line is fitted where α is 30,000 to 200,000 per cm, and no gap is given where it ends well below the cells' lowest transitions. The index is at 633 nm, from ε∞ in a finite field, with that spectrum's dispersion.", "check_against_measurements": {"summary": "Against measurements on dense films and bulk glasses of oxides and oxynitrides, this method's mean error, and its root-mean-square error in a change, were: density 1% low and 5% (45 cases); Young's modulus 18% low and 21% (29 cases); index 1% high and 3% (34 cases); dielectric constant κ 3% low and 37% (76 cases); Tauc gap 13% low and 23% (31 cases, and 1 with no value). Over amorphous materials of all sorts, they were 1% high and 2% for 50 bond lengths, and 1% high and 13% for 53 coordination numbers. No formation energy or thermal conductivity was compared.", "properties": {"density": {"bar": "met", "least_change_taken_as_resolved": "12%"}, "Young's modulus": {"bar": "missed, with an error in a change of 21% (23% among films), against a bar of 11% and 64% for predicting no change", "least_change_taken_as_resolved": "26%"}, "refractive index": {"bar": "missed, with an error in a change of 4.1% among films, against a bar of 3.5% and 19% for predicting no change", "least_change_taken_as_resolved": "7%"}, "dielectric constant κ": {"bar": "missed, with an error in a change of 37% (45% among films), against a bar of 15% and 90% for predicting no change", "least_change_taken_as_resolved": "57%"}, "Tauc gap": {"bar": "missed, with an error in a change of 23%, against a bar of 9% and 39% for predicting no change", "least_change_taken_as_resolved": "26%"}, "mean bond length": {"bar": "missed, with an error in a change of 2.7% among films, against a bar of 2% and 22% for predicting no change", "least_change_taken_as_resolved": "4%"}, "mean coordination number": {"bar": "missed, with an error in a change of 13% (15% among films), against a bar of 10% and 69% for predicting no change", "least_change_taken_as_resolved": "17%"}}}, "atoms_in_the_cell": {"O": 72, "Ta": 20, "Ti": 11}, "density_g_per_cm3": 6.402, "youngs_modulus_gpa": 83.688, "mean_coordination": 5.581, "mean_bond_length_angstrom": 1.951, "formation_energy_ev_per_atom": -3.092, "static_dielectric_constant": 19.16, "refractive_index": 2.17, "tauc_gap_ev": 4.314, "bulk_modulus_gpa": 58.269, "shear_modulus_gpa": 33.193, "electronic_dielectric_constant": 4.49, "hse06_gap_between_levels_at_gamma_ev": 4.115, "failures": [], "structure_from_the_learned_potential": {"cubic_cell_side_angstrom": 11.186, "positions_angstrom": {"O": [[11.103, 4.252, 2.335], [10.393, 6.823, 7.058], [1.543, 5.299, 7.335], [3.173, 6.654, 9.184], [8.042, 3.156, 6.201], [8.733, 8.106, 8.78], [0.849, 3.547, 9.439], [8.728, 4.914, 8.302], [4.231, 3.85, 0.466], [1.153, 7.825, 0.904], [4.91, 8.561, 9.071], [5.924, 3.794, 8.004], [6.065, 10.608, 0.237], [0.202, 6.33, 9.498], [9.498, 4.414, 4.333], [10.858, 2.936, 6.829], [11.024, 1.154, 10.394], [5.734, 2.218, 10.224], [9.296, 8.96, 0.519], [6.693, 6.449, 7.457], [6.996, 4.718, 2.729], [2.327, 7.957, 5.197], [3.116, 8.433, 2.443], [2.137, 2.272, 7.436], [9.139, 9.771, 3.597], [4.637, 6.429, 1.165], [5.264, 11.045, 9.097], [10.936, 7.497, 4.654], [0.827, 5.291, 5.085], [4.415, 10.287, 4.091], [1.664, 0.325, 5.234], [1.772, 6.105, 2.816], [7.719, 7.601, 5.132], [4.301, 0.699, 6.356], [10.488, 9.932, 9.296], [2.982, 1.421, 10.104], [3.178, 3.556, 5.591], [3.668, 1.615, 3.765], [8.987, 6.192, 10.759], [0.312, 10.309, 0.854], [8.938, 0.331, 1.263], [1.86, 9.683, 10.089], [9.449, 1.074, 4.921], [5.002, 1.602, 1.488], [3.334, 4.058, 9.042], [8.235, 10.626, 9.945], [1.114, 0.234, 8.123], [5.963, 2.676, 4.572], [5.748, 5.554, 10.105], [5.17, 7.255, 3.882], [2.147, 2.42, 1.967], [4.427, 5.912, 5.913], [6.668, 5.068, 5.348], [3.48, 10.769, 0.601], [0.867, 2.799, 4.495], [7.019, 9.721, 7.9], [9.957, 6.768, 2.358], [8.575, 2.468, 3.011], [6.905, 0.405, 3.362], [3.309, 10.001, 7.597], [5.07, 8.648, 6.107], [10.954, 1.229, 2.849], [9.082, 0.656, 7.746], [4.397, 4.532, 3.245], [6.636, 7.999, 10.81], [9.62, 9.482, 6.427], [1.917, 10.664, 2.649], [3.435, 8.146, 11.102], [2.093, 5.367, 0.142], [7.16, 7.251, 2.035], [6.453, 11.096, 5.849], [1.551, 8.024, 7.708]], "Ta": [[1.778, 5.239, 9.495], [8.768, 0.438, 3.11], [0.922, 6.922, 6.288], [9.592, 6.492, 8.887], [8.773, 7.313, 1.034], [3.905, 3.0, 2.069], [4.997, 3.876, 9.755], [10.044, 10.764, 10.989], [6.604, 9.665, 9.878], [3.776, 8.535, 4.18], [1.684, 1.091, 3.437], [2.857, 8.605, 8.989], [5.368, 0.777, 4.514], [9.315, 8.48, 4.951], [4.744, 0.705, 10.95], [2.06, 9.56, 0.938], [7.714, 3.794, 4.177], [5.302, 10.296, 7.179], [1.335, 3.647, 6.227], [1.32, 1.699, 9.333]], "Ti": [[4.661, 4.334, 5.104], [9.375, 1.879, 6.513], [2.526, 6.748, 1.261], [10.499, 3.002, 3.392], [2.409, 0.433, 6.849], [4.995, 7.165, 10.505], [9.097, 10.017, 8.191], [0.109, 5.833, 3.326], [7.265, 4.637, 7.25], [5.803, 6.17, 2.504], [6.003, 6.981, 5.946]]}}, "structure_relaxed_by_dft": {"cubic_cell_side_angstrom": 11.117, "positions_angstrom": {"O": [[10.969, 4.391, 2.242], [10.275, 6.836, 7.185], [1.507, 5.264, 7.341], [3.176, 6.574, 9.184], [8.018, 3.193, 6.152], [8.469, 8.09, 8.961], [0.85, 3.482, 9.429], [8.641, 4.888, 8.396], [4.284, 3.779, 0.449], [1.116, 7.747, 0.859], [4.971, 8.421, 9.071], [5.846, 3.751, 7.85], [6.157, 10.353, 0.188], [0.152, 6.236, 9.541], [9.48, 4.441, 4.292], [10.793, 2.916, 6.798], [11.033, 1.092, 10.289], [5.771, 2.123, 10.128], [9.067, 8.976, 0.503], [6.712, 6.447, 7.423], [6.979, 4.751, 2.695], [2.268, 7.951, 5.259], [3.049, 8.376, 2.448], [2.124, 2.239, 7.368], [9.116, 9.793, 3.403], [4.567, 6.35, 1.173], [5.384, 10.889, 9.019], [10.872, 7.471, 4.735], [0.77, 5.295, 5.106], [4.421, 10.23, 4.017], [1.612, 0.337, 5.172], [1.667, 6.15, 2.884], [7.602, 7.587, 4.999], [4.275, 0.692, 6.286], [10.439, 9.755, 9.154], [3.097, 1.333, 9.986], [3.147, 3.525, 5.563], [3.647, 1.622, 3.734], [8.945, 6.159, 10.879], [0.237, 10.159, 0.857], [8.893, 0.457, 1.096], [1.862, 9.674, 10.041], [9.396, 1.167, 4.801], [5.061, 1.544, 1.5], [3.3, 3.976, 9.0], [8.225, 10.621, 9.746], [1.13, 0.187, 8.048], [5.967, 2.682, 4.504], [5.739, 5.441, 10.011], [5.008, 7.153, 3.936], [2.16, 2.425, 1.911], [4.414, 5.838, 5.999], [6.651, 5.087, 5.309], [3.526, 10.656, 0.626], [0.852, 2.843, 4.402], [7.039, 9.575, 7.727], [9.676, 6.985, 2.614], [8.535, 2.551, 2.879], [6.911, 0.434, 3.274], [3.342, 9.929, 7.597], [5.02, 8.622, 6.055], [10.875, 1.274, 2.745], [9.092, 0.61, 7.614], [4.379, 4.5, 3.261], [6.629, 7.783, 10.85], [9.482, 9.364, 6.221], [1.888, 10.62, 2.615], [3.405, 8.085, 11.046], [2.083, 5.263, 0.218], [6.961, 7.336, 2.174], [6.466, 11.11, 5.801], [1.531, 7.978, 7.771]], "Ta": [[1.753, 5.169, 9.488], [8.784, 0.518, 2.94], [0.865, 6.906, 6.352], [9.463, 6.479, 8.975], [8.541, 7.366, 1.114], [3.939, 2.955, 2.066], [4.983, 3.762, 9.67], [9.994, 10.689, 10.815], [6.758, 9.381, 9.744], [3.699, 8.503, 4.199], [1.673, 1.131, 3.389], [2.88, 8.555, 8.99], [5.392, 0.755, 4.418], [9.206, 8.417, 4.684], [4.873, 0.567, 10.915], [2.035, 9.499, 0.934], [7.67, 3.791, 4.137], [5.313, 10.27, 7.138], [1.314, 3.651, 6.164], [1.423, 1.652, 9.256]], "Ti": [[4.653, 4.298, 5.148], [9.331, 1.884, 6.42], [2.458, 6.677, 1.303], [10.43, 3.076, 3.254], [2.402, 0.412, 6.769], [4.953, 7.032, 10.469], [9.069, 9.931, 8.003], [11.113, 5.889, 3.381], [7.236, 4.631, 7.229], [5.693, 6.123, 2.547], [5.975, 6.972, 5.919]]}}, "run_times": ["melt and quench on the learned potential PET-MAD-S 1.6 (with VASP's single points, to correct its pressure), 5 runs (96 to 103 atoms): 6,305 to 7,083 s each on 4 vCPUs (Intel Xeon).", "r²SCAN+rVV10 relaxation in VASP, 6 runs (96 to 103 atoms): 737 to 2,125 s each on 16 vCPUs (AMD EPYC).", "r²SCAN response to a field in VASP, 4 runs (96 to 103 atoms): 1,374 to 3,543 s each on 16 vCPUs (AMD EPYC, Intel Xeon).", "r²SCAN+rVV10 force constants in VASP, 4 runs (96 to 103 atoms): 608 to 1,209 s each on 16 vCPUs (AMD EPYC).", "r²SCAN+rVV10 elastic constants in VASP, 6 runs (96 to 103 atoms): 835 to 1,328 s each on 16 vCPUs (AMD EPYC, Intel Xeon).", "HSE06 levels in VASP, 4 runs (96 to 103 atoms): 181 to 357 s each on 16 vCPUs (AMD EPYC).", "r²SCAN optical spectrum in VASP, 4 runs (96 to 103 atoms): 520 to 1,040 s each on 16 vCPUs (AMD EPYC).", "r²SCAN response to a field in VASP (again, by damped steps, as the Born charges had missed their sum rule) (103 atoms): 3,662 s on 16 vCPUs (AMD EPYC).", "melt and quench on the learned potential PET-MAD-S 1.6 (96 atoms): 4,000 s on 4 vCPUs (Intel Xeon)."]}